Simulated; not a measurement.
{"formula": "Sr2PdF6", "space_group": "Cmce", "property": "electronic permittivity and Born charges", "method": {"name": "HSE06 perturbation theory, with the ions held, on the structure from r²SCAN", "program": "dft", "known_error": "In our tests of HSE06 on 19 crystals without moments, the electronic permittivity was typically 2% from the measured one, and at worst 35% too low."}, "notes": ["The indices and the reflectance, at normal incidence, hold well below the gap and above the vibrations, and the polarisability is by Clausius and Mossotti's relation. A single permittivity is a mean over directions, and the single index and the reflectance follow from the mean electronic permittivity. The principal indices are listed lowest first, and the birefringence is their spread.", "Tensors have x along a and y in the plane of a and b, and a Born tensor is that of the atom at its site's listed position, with a row for each direction of the field. An element's sites are numbered in the structure's order.", "The structure's stability wasn't tested in HSE06.", "The remaining notes are on the crystal's structure and ground state.", "In our tests on compounds of Rh, Ir, Pd, Pt or Au with oxygen or a halogen, the gap in r²SCAN was typically 30 to 50% narrower than HSE06's, which may itself be too wide."], "structure": {"cell": {"a": 16.567, "b": 5.811, "c": 5.806}, "sites": [["Sr", "8d", 0.3362, 0, 0], ["Pd", "4a", 0, 0, 0], ["F", "8e", 0.25, 0.2417, 0.25], ["F", "16g", 0.0861, 0.1673, 0.8322]], "relaxed_in": "r²SCAN", "starting_structure": "a guess, made by putting other elements into another crystal's structure, and relaxing or resizing it with learned potentials"}, "values": {"electronic_permittivity": 2.32, "refractive_index": 1.52, "principal_refractive_indices": [1.513, 1.513, 1.544], "birefringence": 0.031, "reflectance_below_the_gap": 0.043, "electronic_polarisability_Å3_per_formula_unit": 10.2, "electronic_permittivity_tensor": [[2.38, 0, 0], [0, 2.29, 0], [0, 0, 2.29]], "born_charges_e": [{"site": "Sr", "mean": 2.52, "tensor": [[2.57, 0, 0], [0, 2.5, 0.15], [0, -0.1, 2.5]]}, {"site": "Pd", "mean": 1.78, "tensor": [[2.26, 0, 0], [0, 1.54, -0.77], [0, -0.77, 1.54]]}, {"site": "F1", "mean": -1.25, "tensor": [[-1.35, 0, 0.04], [0, -1.21, 0], [0.07, 0, -1.21]]}, {"site": "F2", "mean": -1.08, "tensor": [[-1.18, -0.37, 0.37], [-0.39, -1.03, 0.13], [0.4, 0.13, -1.03]]}]}, "ground_state": {"method": "r²SCAN", "program": "dft", "energy_above_hull_meV_per_atom": 1, "magnetic_order": "none"}, "run_times": {"this_property": ["HSE06 single point (18 atoms, 3×3×3 k-mesh): 17 s on 16 vCPUs (AMD EPYC).", "HSE06 DFPT permittivity and Born charges with their ground state (18 atoms, 3×3×3 k-mesh, further k-points of its own for the field's response): 55 s on 32 vCPUs (AMD EPYC).", "Together these used 34 vCPU-minutes."]}}